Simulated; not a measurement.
{"formula": "Zn2P2O7", "space_group": "C2/c", "property": "spin–orbit splittings at the band edges", "method": {"name": "r²SCAN with spin–orbit coupling", "program": "dft", "known_error": "In our tests on 11 semiconductors with no atom heavier than tellurium, r²SCAN's split-off energies were typically 5% under the measured ones (in Carrier and Wei, arXiv:cond-mat/0403409), while its gaps are usually too narrow, and its spin splittings have had only one test against measurement (Sakano et al., arXiv:1205.3005)."}, "notes": ["The bands, and so the gap, were made self-consistent with spin–orbit coupling, with no atom moved.", "The crystal has an inversion, which with time reversal keeps every level twofold, so no band's spins are split.", "Coordinates of k are in the reciprocal axes of the conventional cell.", "The remaining notes are on the crystal's structure and ground state.", "The gap in r²SCAN is typically 20 to 30% too narrow, by our tests."], "values": {"r²SCAN_gap_without_the_coupling_eV": 4.56, "r²SCAN_gap_with_the_coupling_eV": 4.56, "valence_top_at": "zone-boundary point k = (1, 0, 0)", "conduction_bottom_at": "Γ", "valence_spin_splitting_meV": 0, "valence_spin_splitting_coefficient_α_eV_Å": 0, "conduction_spin_splitting_meV": 0, "conduction_spin_splitting_coefficient_α_eV_Å": 0}, "structure": {"cell": {"a": 19.649, "b": 8.263, "c": 9.131, "beta": 99.79}, "sites": [["Zn", "8f", 0.0143, 0.1873, 0.0399], ["Zn", "8f", 0.1632, 0.3184, 0.1617], ["Zn", "8f", 0.1842, 0.3117, 0.7104], ["P", "8f", 0.0658, 0.4794, 0.8614], ["P", "8f", 0.1027, 0.0083, 0.3198], ["P", "8f", 0.2385, 0.0199, 0.5374], ["O", "4e", 0, 0.5897, 0.25], ["O", "8f", 0.0405, 0.0062, 0.9], ["O", "8f", 0.0495, 0.3616, 0.4272], ["O", "8f", 0.0829, 0.3438, 0.9759], ["O", "8f", 0.0942, 0.152, 0.2127], ["O", "8f", 0.1199, 0.1445, 0.7466], ["O", "8f", 0.1233, 0.493, 0.7677], ["O", "8f", 0.1642, 0.0623, 0.4488], ["O", "8f", 0.2113, 0.4896, 0.5729], ["O", "8f", 0.2344, 0.1419, 0.1168], ["O", "8f", 0.2454, 0.3394, 0.3547]], "relaxed_in": "r²SCAN", "starting_structure": "a measured one from the Crystallography Open Database"}, "ground_state": {"method": "r²SCAN", "program": "dft", "energy_above_hull_meV_per_atom": 0, "magnetic_order": "none"}, "notes_on_the_results": {"notes": ["Without the coupling, neither edge is a threefold level that lies clear of the other bands, so no split-off energy is given."]}, "run_times": {"this_property": ["r²SCAN+SOC single point with band energies (66 atoms, 15 k-points, with a search for the band edges over many further k-points): 72 s on 16 vCPUs (AMD EPYC)."]}}